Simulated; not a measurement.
{"material": "amorphous Dy₀.₇Si₀.₃O₁.₆₅ on 4H-SiC", "family": "amorphous insulators on GaN and silicon carbide", "design": {"channel": "4H-SiC", "host": "Dy", "guest": "Si", "share": 0.3, "nitrogen": 0}, "what": "one periodic stack of amorphous Dy₀.₇Si₀.₃O₁.₆₅ and 4H-SiC(0001), with two interfaces", "formula": "Dy26C120H24O73Si131", "method": "Quenched from the melt with the learned potential PET-MAD, and partly relaxed in r²SCAN (our DFT code) with the channel's inner planes held. The barriers use this stack's line-up, HSE06 edges for the channel, and dielectric-dependent PBE0 edges for the vibrating glass. The channel is two mirrored halves, whose backs are capped with hydrogen and face each other across a gap.", "check_against_measurements": {"summary": "Barriers for holes were compared with 18 photoemission values from three groups, mostly of simple oxides on GaN. A change of insulator within one group's values was 0.63 eV off, against 1.03 eV for predicting no change, but among the metal oxides alone it was hardly better than predicting no change. Barriers for electrons failed the same check (1.6 eV off, no better than no change), and oxynitrides, the interface's own dipole and the other properties are unchecked.", "properties": {"barrier for holes": {"bar": "missed, with an error in a change of 0.63 eV, where 0.5 was allowed and predicting no change gives 1.03", "least_change_taken_as_resolved": "0.65 eV"}}, "failed": {"barrier for electrons": "an error in a change of 1.63 eV, against a bar of 0.50 and 1.60 for predicting no change"}}, "known_limit": "Against 12 measured cases on GaN and SiC, ten of this method's conduction edges were within about 0.8 eV, as often high as low. MgO's was about 3 eV too low, and that of an oxide of Al and Ti 1.5 eV too high. So a change in the barrier for electrons between insulators was no better than predicting none. Where our DFT code holds a lanthanide's 4f shell in the core, it uses pslibrary's PAW files with an added f projector. That projector was set by agreement with VASP, so a repeat in VASP isn't wholly independent.", "caveats": ["The learned potential treated Dy as Y. DFT has Dy with its 4f shell in the core, so the edges leave out any 4f levels.", "By our own rule, a cell is partly crystallised if its cations' strongest Bragg peak is over half a perfect crystal's. Glassy ones have 0.15 to 0.4 of it, and some lie between.", "The hybrid's gaps of these glasses can miss those of real films by about 2 eV either way. Silica's is 9.9 eV against a measured 8.9 (Afanas'ev and Stesmans, 2000), and MgO's barriers on GaN are 2.3 eV for holes and 0.1 for electrons, against a measured 1.2 and 2.8 (Supardan and colleagues, 2019)."], "quench_ps": 13.8, "partly_crystallised": false, "strongest_bragg_peak_of_the_cations": 0.417, "barriers_ev": {"electrons": 1.393, "holes": 1.978}, "r2scan_gap_at_one_k_point_ev": 2.455, "largest_force_left_ev_angstrom": 0.095, "structure_from_learned_potential": {"lattice_angstrom": [[9.228, 5.328, 0.0], [-9.228, 5.328, 0.0], [0.0, 0.0, 45.939]], "sites_fractional": [["Si", 0.0025, 0.5044, 0.5958], ["Si", 0.1651, 0.8365, 0.5958], ["Si", 0.9994, 0.0077, 0.5975], ["Si", 0.1674, 0.338, 0.5969], ["Si", 0.3317, 0.6708, 0.5962], ["Si", 0.3341, 0.1726, 0.5971], ["Si", 0.4965, 0.507, 0.5972], ["Si", 0.6628, 0.8348, 0.5965], ["Si", 0.4968, 0.999, 0.5973], ["Si", 0.667, 0.338, 0.5962], ["Si", 0.8241, 0.6661, 0.5974], ["Si", 0.8332, 0.167, 0.5977], ["C", 0.1656, 0.6701, 0.5819], ["C", 0.3319, 0.0034, 0.5832], ["C", 0.1666, 0.1699, 0.583], ["C", 0.3312, 0.5046, 0.5825], ["C", 0.4972, 0.8351, 0.5825], ["C", 0.5012, 0.3392, 0.5833], ["C", 0.664, 0.6691, 0.5824], ["C", 0.8321, 0.0029, 0.5831], ["C", 0.6666, 0.1692, 0.5844], ["C", 0.8341, 0.5037, 0.5835], ["C", 0.9954, 0.8358, 0.5851], ["C", 0.9975, 0.3349, 0.5835], ["Si", 0.1668, 0.6671, 0.5413], ["Si", 0.3331, 0.0005, 0.542], ["Si", 0.1667, 0.1671, 0.542], ["Si", 0.3332, 0.5009, 0.5418], ["Si", 0.4992, 0.8332, 0.5417], ["Si", 0.5002, 0.3345, 0.542], ["Si", 0.666, 0.6669, 0.5417], ["Si", 0.8333, 0.0007, 0.542], ["Si", 0.6668, 0.167, 0.5423], ["Si", 0.8333, 0.5007, 0.5418], ["Si", 0.9987, 0.8339, 0.5424], ["Si", 0.9994, 0.3333, 0.542], ["C", 0.1667, 0.5, 0.5281], ["C", 0.3333, 0.8333, 0.5281], ["C", 0.1667, 1.0, 0.5281], ["C", 0.3333, 0.3333, 0.5281], ["C", 0.5, 0.6667, 0.5281], ["C", 0.5, 0.1667, 0.5281], ["C", 0.6667, 0.5, 0.5281], ["C", 0.8333, 0.8333, 0.5281], ["C", 0.6667, 1.0, 0.5281], ["C", 0.8333, 0.3333, 0.5281], ["C", 0.0, 0.6667, 0.5281], ["C", 0.0, 0.1667, 0.5281], ["Si", 0.1667, 0.5, 0.4869], ["Si", 0.3333, 0.8333, 0.4869], ["Si", 0.1667, 1.0, 0.4869], ["Si", 0.3333, 0.3333, 0.4869], ["Si", 0.5, 0.6667, 0.4869], ["Si", 0.5, 0.1667, 0.4869], ["Si", 0.6667, 0.5, 0.4869], ["Si", 0.8333, 0.8333, 0.4869], ["Si", 0.6667, 1.0, 0.4869], ["Si", 0.8333, 0.3333, 0.4869], ["Si", 0.0, 0.6667, 0.4869], ["Si", 0.0, 0.1667, 0.4869], ["C", 0.1667, 0.6667, 0.4732], ["C", 0.3333, 0.0, 0.4732], ["C", 0.1667, 0.1667, 0.4732], ["C", 0.3333, 0.5, 0.4732], ["C", 0.5, 0.8333, 0.4732], ["C", 0.5, 0.3333, 0.4732], ["C", 0.6667, 0.6667, 0.4732], ["C", 0.8333, 0.0, 0.4732], ["C", 0.6667, 0.1667, 0.4732], ["C", 0.8333, 0.5, 0.4732], ["C", 0.0, 0.8333, 0.4732], ["C", 0.0, 0.3333, 0.4732], ["Si", 0.1667, 0.6667, 0.4321], ["Si", 0.3333, 0.0, 0.4321], ["Si", 0.1667, 0.1667, 0.4321], ["Si", 0.3333, 0.5, 0.4321], ["Si", 0.5, 0.8333, 0.4321], ["Si", 0.5, 0.3333, 0.4321], ["Si", 0.6667, 0.6667, 0.4321], ["Si", 0.8333, 0.0, 0.4321], ["Si", 0.6667, 0.1667, 0.4321], ["Si", 0.8333, 0.5, 0.4321], ["Si", 0.0, 0.8333, 0.4321], ["Si", 0.0, 0.3333, 0.4321], ["C", 1.0, 0.5, 0.4185], ["C", 0.1667, 0.8333, 0.4185], ["C", 0.0, 0.0, 0.4185], ["C", 0.1667, 0.3333, 0.4185], ["C", 0.3333, 0.6667, 0.4185], ["C", 0.3333, 0.1667, 0.4185], ["C", 0.5, 0.5, 0.4185], ["C", 0.6667, 0.8333, 0.4185], ["C", 0.5, 1.0, 0.4185], ["C", 0.6667, 0.3333, 0.4185], ["C", 0.8333, 0.6667, 0.4185], ["C", 0.8333, 0.1667, 0.4185], ["Si", 1.0, 0.5, 0.3773], ["Si", 0.1667, 0.8333, 0.3773], ["Si", 0.0, 0.0, 0.3773], ["Si", 0.1667, 0.3333, 0.3773], ["Si", 0.3333, 0.6667, 0.3773], ["Si", 0.3333, 0.1667, 0.3773], ["Si", 0.5, 0.5, 0.3773], ["Si", 0.6667, 0.8333, 0.3773], ["Si", 0.5, 1.0, 0.3773], ["Si", 0.6667, 0.3333, 0.3773], ["Si", 0.8333, 0.6667, 0.3773], ["Si", 0.8333, 0.1667, 0.3773], ["C", 0.1667, 0.6667, 0.3636], ["C", 0.3333, 0.0, 0.3636], ["C", 0.1667, 0.1667, 0.3636], ["C", 0.3333, 0.5, 0.3636], ["C", 0.5, 0.8333, 0.3636], ["C", 0.5, 0.3333, 0.3636], ["C", 0.6667, 0.6667, 0.3636], ["C", 0.8333, 0.0, 0.3636], ["C", 0.6667, 0.1667, 0.3636], ["C", 0.8333, 0.5, 0.3636], ["C", 0.0, 0.8333, 0.3636], ["C", 0.0, 0.3333, 0.3636], ["H", 0.1667, 0.6667, 0.3403], ["H", 0.3333, 0.0, 0.3403], ["H", 0.1667, 0.1667, 0.3403], ["H", 0.3333, 0.5, 0.3403], ["H", 0.5, 0.8333, 0.3403], ["H", 0.5, 0.3333, 0.3403], ["H", 0.6667, 0.6667, 0.3403], ["H", 0.8333, 0.0, 0.3403], ["H", 0.6667, 0.1667, 0.3403], ["H", 0.8333, 0.5, 0.3403], ["H", 0.0, 0.8333, 0.3403], ["H", 0.0, 0.3333, 0.3403], ["Si", 0.0019, 0.5043, 0.9977], ["Si", 0.1678, 0.8382, 0.0006], ["Si", 0.0012, 0.9983, 0.0016], ["Si", 0.1673, 0.33, 0.9997], ["Si", 0.3308, 0.6641, 0.998], ["Si", 0.3344, 0.166, 0.001], ["Si", 0.499, 0.5007, 0.0018], ["Si", 0.6689, 0.8342, 0.0022], ["Si", 0.5053, 0.0014, 0.0002], ["Si", 0.6677, 0.3344, 0.9993], ["Si", 0.8314, 0.6652, 0.0009], ["Si", 0.8374, 0.1681, 0.9987], ["C", 0.1674, 0.6696, 0.0123], ["C", 0.3365, 0.0005, 0.0138], ["C", 0.1683, 0.1658, 0.0146], ["C", 0.3321, 0.4997, 0.0135], ["C", 0.4989, 0.8314, 0.013], ["C", 0.5001, 0.3338, 0.0133], ["C", 0.6666, 0.6659, 0.0152], ["C", 0.8347, 0.002, 0.014], ["C", 0.6701, 0.1682, 0.0132], ["C", 0.835, 0.5007, 0.0131], ["C", 0.9991, 0.8303, 0.0142], ["C", 0.0021, 0.3365, 0.0124], ["Si", 0.1665, 0.6669, 0.0542], ["Si", 0.3339, 0.9999, 0.0551], ["Si", 0.1671, 0.167, 0.0552], ["Si", 0.3328, 0.5001, 0.0547], ["Si", 0.4993, 0.8327, 0.0546], ["Si", 0.5, 0.3334, 0.0549], ["Si", 0.6667, 0.6663, 0.0557], ["Si", 0.8335, 0.0009, 0.055], ["Si", 0.6677, 0.1671, 0.0545], ["Si", 0.8341, 0.5, 0.0545], ["Si", 0.9998, 0.8323, 0.0552], ["Si", 0.0001, 0.3341, 0.0541], ["C", 0.1667, 0.5, 0.0684], ["C", 0.3333, 0.8333, 0.0684], ["C", 0.1667, 1.0, 0.0684], ["C", 0.3333, 0.3333, 0.0684], ["C", 0.5, 0.6667, 0.0684], ["C", 0.5, 0.1667, 0.0684], ["C", 0.6667, 0.5, 0.0684], ["C", 0.8333, 0.8333, 0.0684], ["C", 0.6667, 1.0, 0.0684], ["C", 0.8333, 0.3333, 0.0684], ["C", 0.0, 0.6667, 0.0684], ["C", 0.0, 0.1667, 0.0684], ["Si", 0.1667, 0.5, 0.1096], ["Si", 0.3333, 0.8333, 0.1096], ["Si", 0.1667, 1.0, 0.1096], ["Si", 0.3333, 0.3333, 0.1096], ["Si", 0.5, 0.6667, 0.1096], ["Si", 0.5, 0.1667, 0.1096], ["Si", 0.6667, 0.5, 0.1096], ["Si", 0.8333, 0.8333, 0.1096], ["Si", 0.6667, 1.0, 0.1096], ["Si", 0.8333, 0.3333, 0.1096], ["Si", 0.0, 0.6667, 0.1096], ["Si", 0.0, 0.1667, 0.1096], ["C", 0.1667, 0.6667, 0.1233], ["C", 0.3333, 0.0, 0.1233], ["C", 0.1667, 0.1667, 0.1233], ["C", 0.3333, 0.5, 0.1233], ["C", 0.5, 0.8333, 0.1233], ["C", 0.5, 0.3333, 0.1233], ["C", 0.6667, 0.6667, 0.1233], ["C", 0.8333, 0.0, 0.1233], ["C", 0.6667, 0.1667, 0.1233], ["C", 0.8333, 0.5, 0.1233], ["C", 0.0, 0.8333, 0.1233], ["C", 0.0, 0.3333, 0.1233], ["Si", 0.1667, 0.6667, 0.1644], ["Si", 0.3333, 0.0, 0.1644], ["Si", 0.1667, 0.1667, 0.1644], ["Si", 0.3333, 0.5, 0.1644], ["Si", 0.5, 0.8333, 0.1644], ["Si", 0.5, 0.3333, 0.1644], ["Si", 0.6667, 0.6667, 0.1644], ["Si", 0.8333, 0.0, 0.1644], ["Si", 0.6667, 0.1667, 0.1644], ["Si", 0.8333, 0.5, 0.1644], ["Si", 0.0, 0.8333, 0.1644], ["Si", 0.0, 0.3333, 0.1644], ["C", 1.0, 0.5, 0.178], ["C", 0.1667, 0.8333, 0.178], ["C", 0.0, 0.0, 0.178], ["C", 0.1667, 0.3333, 0.178], ["C", 0.3333, 0.6667, 0.178], ["C", 0.3333, 0.1667, 0.178], ["C", 0.5, 0.5, 0.178], ["C", 0.6667, 0.8333, 0.178], ["C", 0.5, 1.0, 0.178], ["C", 0.6667, 0.3333, 0.178], ["C", 0.8333, 0.6667, 0.178], ["C", 0.8333, 0.1667, 0.178], ["Si", 1.0, 0.5, 0.2192], ["Si", 0.1667, 0.8333, 0.2192], ["Si", 0.0, 0.0, 0.2192], ["Si", 0.1667, 0.3333, 0.2192], ["Si", 0.3333, 0.6667, 0.2192], ["Si", 0.3333, 0.1667, 0.2192], ["Si", 0.5, 0.5, 0.2192], ["Si", 0.6667, 0.8333, 0.2192], ["Si", 0.5, 1.0, 0.2192], ["Si", 0.6667, 0.3333, 0.2192], ["Si", 0.8333, 0.6667, 0.2192], ["Si", 0.8333, 0.1667, 0.2192], ["C", 0.1667, 0.6667, 0.233], ["C", 0.3333, 0.0, 0.233], ["C", 0.1667, 0.1667, 0.233], ["C", 0.3333, 0.5, 0.233], ["C", 0.5, 0.8333, 0.233], ["C", 0.5, 0.3333, 0.233], ["C", 0.6667, 0.6667, 0.233], ["C", 0.8333, 0.0, 0.233], ["C", 0.6667, 0.1667, 0.233], ["C", 0.8333, 0.5, 0.233], ["C", 0.0, 0.8333, 0.233], ["C", 0.0, 0.3333, 0.233], ["H", 0.1667, 0.6667, 0.2563], ["H", 0.3333, 0.0, 0.2563], ["H", 0.1667, 0.1667, 0.2563], ["H", 0.3333, 0.5, 0.2563], ["H", 0.5, 0.8333, 0.2563], ["H", 0.5, 0.3333, 0.2563], ["H", 0.6667, 0.6667, 0.2563], ["H", 0.8333, 0.0, 0.2563], ["H", 0.6667, 0.1667, 0.2563], ["H", 0.8333, 0.5, 0.2563], ["H", 0.0, 0.8333, 0.2563], ["H", 0.0, 0.3333, 0.2563], ["Si", 0.8462, 0.9174, 0.7092], ["Dy", 0.2722, 0.6458, 0.7157], ["O", 0.0945, 0.3139, 0.9091], ["O", 0.67, 0.3384, 0.9645], ["O", 0.7907, 0.4002, 0.8306], ["O", 0.6553, 0.8337, 0.6309], ["Dy", 0.119, 0.8383, 0.785], ["O", 0.6297, 0.5361, 0.8024], ["O", 0.628, 0.6754, 0.9198], ["O", 0.549, 0.8032, 0.763], ["Dy", 0.2247, 0.0088, 0.8718], ["O", 0.0247, 0.5244, 0.6325], ["O", 0.4893, 0.5158, 0.6322], ["Dy", 0.6022, 0.0294, 0.7307], ["O", 0.4216, 0.6783, 0.8141], ["O", 0.0097, 0.9917, 0.9672], ["O", 0.8115, 0.9553, 0.6761], ["O", 0.8935, 0.7591, 0.7791], ["O", 0.186, 0.2133, 0.7473], ["Dy", 0.9592, 0.6666, 0.7141], ["Si", 0.925, 0.0922, 0.6554], ["O", 0.0078, 0.4566, 0.7171], ["Si", 0.6499, 0.8255, 0.9043], ["Dy", 0.5802, 0.3361, 0.7211], ["Dy", 0.6581, 0.6643, 0.7596], ["O", 0.6779, 0.3506, 0.6336], ["O", 0.765, 0.5268, 0.742], ["Dy", 0.8145, 0.5216, 0.7894], ["O", 0.6762, 0.2136, 0.6938], ["O", 0.173, 0.8622, 0.9637], ["O", 0.7925, 0.6387, 0.633], ["O", 0.3471, 0.9663, 0.9225], ["O", 0.5764, 0.4371, 0.6762], ["Si", 0.2468, 0.0161, 0.9435], ["O", 0.9928, 0.9047, 0.7107], ["O", 0.7574, 0.218, 0.7595], ["O", 0.8459, 0.429, 0.8926], ["O", 0.6736, 0.8175, 0.9666], ["Dy", 0.6548, 0.2421, 0.8672], ["O", 0.1645, 0.0497, 0.9184], ["O", 0.5351, 0.8671, 0.9182], ["O", 0.3466, 0.1861, 0.6323], ["O", 0.3354, 0.152, 0.965], ["O", 0.1503, 0.6795, 0.6797], ["Dy", 0.2303, 0.0506, 0.7249], ["Dy", 0.9827, 0.2691, 0.7439], ["O", 0.4508, 0.113, 0.7391], ["Dy", 0.8194, 0.3335, 0.9354], ["O", 0.6303, 0.1442, 0.913], ["Dy", 0.1042, 0.3005, 0.8634], ["Dy", 0.1495, 0.6975, 0.9271], ["O", 0.8362, 0.0326, 0.731], ["O", 0.2652, 0.6203, 0.9048], ["O", 0.8043, 0.662, 0.9646], ["Si", 0.3042, 0.3714, 0.7609], ["Si", 0.4072, 0.9915, 0.8238], ["O", 0.3893, 0.909, 0.8547], ["Dy", 0.3022, 0.4781, 0.9314], ["Dy", 0.1837, 0.5186, 0.7995], ["O", 0.3517, 0.1897, 0.6914], ["Dy", 0.8226, 0.9644, 0.852], ["O", 0.8423, 0.5252, 0.677], ["Dy", 0.9927, 0.1126, 0.9331], ["Dy", 0.4529, 0.3884, 0.8311], ["O", 0.8456, 0.1717, 0.8528], ["Dy", 0.9782, 0.5698, 0.8572], ["Si", 0.1677, 0.6789, 0.6454], ["O", 0.6755, 0.9399, 0.812], ["O", 0.0014, 0.517, 0.9616], ["O", 0.7093, 0.7527, 0.7131], ["O", 0.238, 0.4811, 0.7531], ["O", 0.0516, 0.6351, 0.8047], ["O", 0.4084, 0.8963, 0.7953], ["O", 0.4952, 0.9986, 0.6323], ["O", 0.4656, 0.4368, 0.7472], ["O", 0.513, 0.5242, 0.9651], ["Dy", 0.5564, 0.7393, 0.6715], ["O", 0.8453, 0.1643, 0.6348], ["O", 0.4743, 0.8468, 0.701], ["Si", 0.7142, 0.4981, 0.6545], ["O", 0.848, 0.1701, 0.9628], ["O", 0.0592, 0.0706, 0.8583], ["O", 0.8151, 0.9556, 0.9038], ["O", 0.4413, 0.2257, 0.865], ["Si", 0.5156, 0.9999, 0.9296], ["Si", 0.663, 0.6699, 0.9538], ["O", 0.3123, 0.6776, 0.6326], ["O", 0.3147, 0.6498, 0.9628], ["O", 0.2574, 0.9975, 0.8202], ["O", 0.0928, 0.7639, 0.8856], ["O", 0.1675, 0.3407, 0.6315], ["O", 0.1617, 0.8167, 0.6316], ["O", 0.0024, 0.31, 0.7917], ["O", 0.5584, 0.1419, 0.8223], ["O", 0.5164, 0.0044, 0.9647], ["O", 0.3591, 0.5477, 0.6885], ["Dy", 0.493, 0.1491, 0.6609], ["O", 0.015, 0.2175, 0.6795], ["Si", 0.5201, 0.8283, 0.7964], ["Dy", 0.9073, 0.3573, 0.6749], ["Dy", 0.3227, 0.3563, 0.6637], ["O", 0.1718, 0.3189, 0.9646], ["O", 0.3012, 0.3688, 0.7966], ["O", 0.6103, 0.7841, 0.8705], ["O", 0.1618, 0.801, 0.7401], ["Dy", 0.7764, 0.1917, 0.8057], ["Dy", 0.3696, 0.679, 0.8622], ["O", 0.9974, 0.026, 0.6334], ["O", 0.1386, 0.5131, 0.8469], ["O", 0.3469, 0.4527, 0.863]]}, "structure_after_r2scan": {"lattice_angstrom": [[9.228, 5.328, 0.0], [-9.228, 5.328, 0.0], [0.0, 0.0, 45.939]], "sites_fractional": [["Si", 0.0028, 0.5018, 0.5954], ["Si", 0.1653, 0.8335, 0.596], ["Si", 1.0, 0.0046, 0.5972], ["Si", 0.1677, 0.3353, 0.597], ["Si", 0.3323, 0.6684, 0.5958], ["Si", 0.3354, 0.1701, 0.5967], ["Si", 0.4972, 0.5049, 0.5974], ["Si", 0.6631, 0.8327, 0.5966], ["Si", 0.4967, 0.9962, 0.5969], ["Si", 0.6689, 0.3357, 0.5956], ["Si", 0.8244, 0.6632, 0.5972], ["Si", 0.8339, 0.164, 0.5977], ["C", 0.1659, 0.6678, 0.5817], ["C", 0.3315, 0.0006, 0.5831], ["C", 0.1674, 0.1677, 0.583], ["C", 0.3316, 0.502, 0.5826], ["C", 0.4978, 0.833, 0.5823], ["C", 0.5025, 0.3376, 0.5833], ["C", 0.6646, 0.6672, 0.5825], ["C", 0.8327, 0.0004, 0.5831], ["C", 0.6673, 0.1667, 0.5843], ["C", 0.8351, 0.502, 0.5832], ["C", 0.9959, 0.8331, 0.5851], ["C", 0.9979, 0.3325, 0.5836], ["Si", 0.1669, 0.6668, 0.5412], ["Si", 0.3328, 0.9999, 0.542], ["Si", 0.1668, 0.1668, 0.5421], ["Si", 0.3333, 0.5005, 0.5419], ["Si", 0.4993, 0.8328, 0.5417], ["Si", 0.5004, 0.3344, 0.5421], ["Si", 0.666, 0.6666, 0.5419], ["Si", 0.8333, 0.0003, 0.542], ["Si", 0.667, 0.1664, 0.5422], ["Si", 0.8335, 0.5005, 0.5417], ["Si", 0.9988, 0.8334, 0.5425], ["Si", 0.9994, 0.3328, 0.5421], ["C", 0.1667, 0.5, 0.5281], ["C", 0.3333, 0.8333, 0.5281], ["C", 0.1667, 1.0, 0.5281], ["C", 0.3333, 0.3333, 0.5281], ["C", 0.5, 0.6667, 0.5281], ["C", 0.5, 0.1667, 0.5281], ["C", 0.6667, 0.5, 0.5281], ["C", 0.8333, 0.8333, 0.5281], ["C", 0.6667, 1.0, 0.5281], ["C", 0.8333, 0.3333, 0.5281], ["C", 0.0, 0.6667, 0.5281], ["C", 0.0, 0.1667, 0.5281], ["Si", 0.1667, 0.5, 0.4869], ["Si", 0.3333, 0.8333, 0.4869], ["Si", 0.1667, 1.0, 0.4869], ["Si", 0.3333, 0.3333, 0.4869], ["Si", 0.5, 0.6667, 0.4869], ["Si", 0.5, 0.1667, 0.4869], ["Si", 0.6667, 0.5, 0.4869], ["Si", 0.8333, 0.8333, 0.4869], ["Si", 0.6667, 1.0, 0.4869], ["Si", 0.8333, 0.3333, 0.4869], ["Si", 0.0, 0.6667, 0.4869], ["Si", 0.0, 0.1667, 0.4869], ["C", 0.1667, 0.6667, 0.4732], ["C", 0.3333, 0.0, 0.4732], ["C", 0.1667, 0.1667, 0.4732], ["C", 0.3333, 0.5, 0.4732], ["C", 0.5, 0.8333, 0.4732], ["C", 0.5, 0.3333, 0.4732], ["C", 0.6667, 0.6667, 0.4732], ["C", 0.8333, 0.0, 0.4732], ["C", 0.6667, 0.1667, 0.4732], ["C", 0.8333, 0.5, 0.4732], ["C", 0.0, 0.8333, 0.4732], ["C", 0.0, 0.3333, 0.4732], ["Si", 0.1667, 0.6667, 0.4321], ["Si", 0.3333, 0.0, 0.4321], ["Si", 0.1667, 0.1667, 0.4321], ["Si", 0.3333, 0.5, 0.4321], ["Si", 0.5, 0.8333, 0.4321], ["Si", 0.5, 0.3333, 0.4321], ["Si", 0.6667, 0.6667, 0.4321], ["Si", 0.8333, 0.0, 0.4321], ["Si", 0.6667, 0.1667, 0.4321], ["Si", 0.8333, 0.5, 0.4321], ["Si", 0.0, 0.8333, 0.4321], ["Si", 0.0, 0.3333, 0.4321], ["C", 1.0, 0.5, 0.4185], ["C", 0.1667, 0.8333, 0.4185], ["C", 0.0, 0.0, 0.4185], ["C", 0.1667, 0.3333, 0.4185], ["C", 0.3333, 0.6667, 0.4185], ["C", 0.3333, 0.1667, 0.4185], ["C", 0.5, 0.5, 0.4185], ["C", 0.6667, 0.8333, 0.4185], ["C", 0.5, 1.0, 0.4185], ["C", 0.6667, 0.3333, 0.4185], ["C", 0.8333, 0.6667, 0.4185], ["C", 0.8333, 0.1667, 0.4185], ["Si", 1.0, 0.5, 0.3773], ["Si", 0.1667, 0.8333, 0.3773], ["Si", 0.0, 0.0, 0.3773], ["Si", 0.1667, 0.3333, 0.3773], ["Si", 0.3333, 0.6667, 0.3773], ["Si", 0.3333, 0.1667, 0.3773], ["Si", 0.5, 0.5, 0.3773], ["Si", 0.6667, 0.8333, 0.3773], ["Si", 0.5, 1.0, 0.3773], ["Si", 0.6667, 0.3333, 0.3773], ["Si", 0.8333, 0.6667, 0.3773], ["Si", 0.8333, 0.1667, 0.3773], ["C", 0.1667, 0.6667, 0.3636], ["C", 0.3333, 0.0, 0.3636], ["C", 0.1667, 0.1667, 0.3636], ["C", 0.3333, 0.5, 0.3636], ["C", 0.5, 0.8333, 0.3636], ["C", 0.5, 0.3333, 0.3636], ["C", 0.6667, 0.6667, 0.3636], ["C", 0.8333, 0.0, 0.3636], ["C", 0.6667, 0.1667, 0.3636], ["C", 0.8333, 0.5, 0.3636], ["C", 0.0, 0.8333, 0.3636], ["C", 0.0, 0.3333, 0.3636], ["H", 0.1667, 0.6667, 0.3403], ["H", 0.3333, 0.0, 0.3403], ["H", 0.1667, 0.1667, 0.3403], ["H", 0.3333, 0.5, 0.3403], ["H", 0.5, 0.8333, 0.3403], ["H", 0.5, 0.3333, 0.3403], ["H", 0.6667, 0.6667, 0.3403], ["H", 0.8333, 0.0, 0.3403], ["H", 0.6667, 0.1667, 0.3403], ["H", 0.8333, 0.5, 0.3403], ["H", 0.0, 0.8333, 0.3403], ["H", 0.0, 0.3333, 0.3403], ["Si", 0.0011, 0.5023, 0.9975], ["Si", 0.167, 0.8353, 0.0006], ["Si", 0.002, 0.9968, 0.0013], ["Si", 0.1661, 0.3283, 0.9997], ["Si", 0.33, 0.6624, 0.9978], ["Si", 0.333, 0.1633, 0.0004], ["Si", 0.4986, 0.4989, 0.002], ["Si", 0.6683, 0.8333, 0.0021], ["Si", 0.5044, 0.9995, 0.0001], ["Si", 0.6662, 0.3328, 0.9991], ["Si", 0.8314, 0.664, 0.0009], ["Si", 0.837, 0.1668, 0.9983], ["C", 0.1667, 0.6675, 0.0122], ["C", 0.3359, 0.9988, 0.0136], ["C", 0.1682, 0.1646, 0.0144], ["C", 0.3317, 0.4982, 0.0134], ["C", 0.4985, 0.8301, 0.0129], ["C", 0.4988, 0.3316, 0.0131], ["C", 0.6663, 0.665, 0.0152], ["C", 0.835, 0.0007, 0.0136], ["C", 0.6693, 0.1667, 0.0129], ["C", 0.8341, 0.4991, 0.0129], ["C", 0.999, 0.829, 0.0142], ["C", 0.0013, 0.335, 0.0123], ["Si", 0.1664, 0.6665, 0.0541], ["Si", 0.3338, 0.9996, 0.0548], ["Si", 0.1672, 0.1666, 0.055], ["Si", 0.3327, 0.4997, 0.0546], ["Si", 0.4991, 0.8323, 0.0545], ["Si", 0.4995, 0.3327, 0.0547], ["Si", 0.6666, 0.6662, 0.0556], ["Si", 0.8337, 0.0008, 0.0548], ["Si", 0.6677, 0.1668, 0.0543], ["Si", 0.834, 0.4998, 0.0543], ["Si", 0.9996, 0.8319, 0.0551], ["Si", 0.9999, 0.3339, 0.054], ["C", 0.1667, 0.5, 0.0684], ["C", 0.3333, 0.8333, 0.0684], ["C", 0.1667, 1.0, 0.0684], ["C", 0.3333, 0.3333, 0.0684], ["C", 0.5, 0.6667, 0.0684], ["C", 0.5, 0.1667, 0.0684], ["C", 0.6667, 0.5, 0.0684], ["C", 0.8333, 0.8333, 0.0684], ["C", 0.6667, 1.0, 0.0684], ["C", 0.8333, 0.3333, 0.0684], ["C", 0.0, 0.6667, 0.0684], ["C", 0.0, 0.1667, 0.0684], ["Si", 0.1667, 0.5, 0.1096], ["Si", 0.3333, 0.8333, 0.1096], ["Si", 0.1667, 1.0, 0.1096], ["Si", 0.3333, 0.3333, 0.1096], ["Si", 0.5, 0.6667, 0.1096], ["Si", 0.5, 0.1667, 0.1096], ["Si", 0.6667, 0.5, 0.1096], ["Si", 0.8333, 0.8333, 0.1096], ["Si", 0.6667, 1.0, 0.1096], ["Si", 0.8333, 0.3333, 0.1096], ["Si", 0.0, 0.6667, 0.1096], ["Si", 0.0, 0.1667, 0.1096], ["C", 0.1667, 0.6667, 0.1233], ["C", 0.3333, 0.0, 0.1233], ["C", 0.1667, 0.1667, 0.1233], ["C", 0.3333, 0.5, 0.1233], ["C", 0.5, 0.8333, 0.1233], ["C", 0.5, 0.3333, 0.1233], ["C", 0.6667, 0.6667, 0.1233], ["C", 0.8333, 0.0, 0.1233], ["C", 0.6667, 0.1667, 0.1233], ["C", 0.8333, 0.5, 0.1233], ["C", 0.0, 0.8333, 0.1233], ["C", 0.0, 0.3333, 0.1233], ["Si", 0.1667, 0.6667, 0.1644], ["Si", 0.3333, 0.0, 0.1644], ["Si", 0.1667, 0.1667, 0.1644], ["Si", 0.3333, 0.5, 0.1644], ["Si", 0.5, 0.8333, 0.1644], ["Si", 0.5, 0.3333, 0.1644], ["Si", 0.6667, 0.6667, 0.1644], ["Si", 0.8333, 0.0, 0.1644], ["Si", 0.6667, 0.1667, 0.1644], ["Si", 0.8333, 0.5, 0.1644], ["Si", 0.0, 0.8333, 0.1644], ["Si", 0.0, 0.3333, 0.1644], ["C", 1.0, 0.5, 0.178], ["C", 0.1667, 0.8333, 0.178], ["C", 0.0, 0.0, 0.178], ["C", 0.1667, 0.3333, 0.178], ["C", 0.3333, 0.6667, 0.178], ["C", 0.3333, 0.1667, 0.178], ["C", 0.5, 0.5, 0.178], ["C", 0.6667, 0.8333, 0.178], ["C", 0.5, 1.0, 0.178], ["C", 0.6667, 0.3333, 0.178], ["C", 0.8333, 0.6667, 0.178], ["C", 0.8333, 0.1667, 0.178], ["Si", 1.0, 0.5, 0.2192], ["Si", 0.1667, 0.8333, 0.2192], ["Si", 0.0, 0.0, 0.2192], ["Si", 0.1667, 0.3333, 0.2192], ["Si", 0.3333, 0.6667, 0.2192], ["Si", 0.3333, 0.1667, 0.2192], ["Si", 0.5, 0.5, 0.2192], ["Si", 0.6667, 0.8333, 0.2192], ["Si", 0.5, 1.0, 0.2192], ["Si", 0.6667, 0.3333, 0.2192], ["Si", 0.8333, 0.6667, 0.2192], ["Si", 0.8333, 0.1667, 0.2192], ["C", 0.1667, 0.6667, 0.233], ["C", 0.3333, 0.0, 0.233], ["C", 0.1667, 0.1667, 0.233], ["C", 0.3333, 0.5, 0.233], ["C", 0.5, 0.8333, 0.233], ["C", 0.5, 0.3333, 0.233], ["C", 0.6667, 0.6667, 0.233], ["C", 0.8333, 0.0, 0.233], ["C", 0.6667, 0.1667, 0.233], ["C", 0.8333, 0.5, 0.233], ["C", 0.0, 0.8333, 0.233], ["C", 0.0, 0.3333, 0.233], ["H", 0.1667, 0.6667, 0.2563], ["H", 0.3333, 0.0, 0.2563], ["H", 0.1667, 0.1667, 0.2563], ["H", 0.3333, 0.5, 0.2563], ["H", 0.5, 0.8333, 0.2563], ["H", 0.5, 0.3333, 0.2563], ["H", 0.6667, 0.6667, 0.2563], ["H", 0.8333, 0.0, 0.2563], ["H", 0.6667, 0.1667, 0.2563], ["H", 0.8333, 0.5, 0.2563], ["H", 0.0, 0.8333, 0.2563], ["H", 0.0, 0.3333, 0.2563], ["Si", 0.8528, 0.9045, 0.7089], ["Dy", 0.2797, 0.6379, 0.7154], ["O", 0.1215, 0.3006, 0.9075], ["O", 0.6656, 0.3362, 0.9642], ["O", 0.7981, 0.3777, 0.8292], ["O", 0.6555, 0.8313, 0.6309], ["Dy", 0.1316, 0.8162, 0.7837], ["O", 0.6471, 0.5186, 0.8008], ["O", 0.6301, 0.6711, 0.9199], ["O", 0.5574, 0.784, 0.7626], ["Dy", 0.2294, 0.9905, 0.8715], ["O", 0.0248, 0.5197, 0.6322], ["O", 0.4892, 0.513, 0.6325], ["Dy", 0.6127, 0.0216, 0.729], ["O", 0.4307, 0.6608, 0.8137], ["O", 0.0146, 0.9889, 0.9669], ["O", 0.8149, 0.943, 0.6761], ["O", 0.909, 0.7316, 0.7733], ["O", 0.1942, 0.1986, 0.746], ["Dy", 0.9619, 0.6562, 0.7155], ["Si", 0.9243, 0.0828, 0.6554], ["O", 0.0134, 0.4464, 0.7173], ["Si", 0.6516, 0.8211, 0.9043], ["Dy", 0.5829, 0.3198, 0.7197], ["Dy", 0.6665, 0.6448, 0.7587], ["O", 0.6859, 0.3464, 0.633], ["O", 0.7644, 0.5043, 0.7404], ["Dy", 0.8238, 0.4931, 0.7863], ["O", 0.686, 0.2041, 0.6933], ["O", 0.172, 0.854, 0.9635], ["O", 0.7923, 0.6323, 0.633], ["O", 0.3446, 0.9569, 0.9224], ["O", 0.5795, 0.4219, 0.6749], ["Si", 0.2413, 0.0066, 0.9435], ["O", 0.0005, 0.8937, 0.7099], ["O", 0.7687, 0.216, 0.7595], ["O", 0.8466, 0.4103, 0.8912], ["O", 0.6731, 0.8155, 0.9663], ["Dy", 0.6603, 0.2226, 0.8662], ["O", 0.1581, 0.0332, 0.9175], ["O", 0.5337, 0.86, 0.9177], ["O", 0.3517, 0.1836, 0.6319], ["O", 0.3316, 0.1458, 0.9643], ["O", 0.1531, 0.6665, 0.6797], ["Dy", 0.2367, 0.0368, 0.7241], ["Dy", 0.9899, 0.2574, 0.7429], ["O", 0.4581, 0.0979, 0.738], ["Dy", 0.814, 0.3293, 0.9358], ["O", 0.6289, 0.1363, 0.913], ["Dy", 0.1198, 0.2823, 0.8621], ["Dy", 0.1571, 0.6887, 0.927], ["O", 0.8421, 0.0184, 0.731], ["O", 0.2686, 0.6049, 0.9044], ["O", 0.8051, 0.6606, 0.9645], ["Si", 0.3114, 0.3564, 0.7595], ["Si", 0.4129, 0.9728, 0.8233], ["O", 0.3968, 0.8912, 0.8542], ["Dy", 0.3095, 0.4702, 0.9323], ["Dy", 0.1929, 0.4987, 0.799], ["O", 0.3562, 0.1775, 0.6909], ["Dy", 0.829, 0.9499, 0.8519], ["O", 0.8484, 0.52, 0.6772], ["Dy", 0.9944, 0.1097, 0.9333], ["Dy", 0.4655, 0.3718, 0.8292], ["O", 0.8556, 0.1568, 0.8526], ["Dy", 0.9833, 0.5478, 0.856], ["Si", 0.1688, 0.6731, 0.6452], ["O", 0.6837, 0.9236, 0.8115], ["O", 0.9999, 0.5123, 0.9612], ["O", 0.7197, 0.7371, 0.7125], ["O", 0.2436, 0.4647, 0.7523], ["O", 0.0589, 0.6111, 0.803], ["O", 0.4149, 0.877, 0.7948], ["O", 0.4932, 0.9936, 0.6317], ["O", 0.4727, 0.4232, 0.7458], ["O", 0.5134, 0.5218, 0.9652], ["Dy", 0.5629, 0.7243, 0.6709], ["O", 0.8467, 0.1582, 0.635], ["O", 0.484, 0.834, 0.7007], ["Si", 0.7221, 0.4917, 0.6543], ["O", 0.8486, 0.1694, 0.9623], ["O", 0.0648, 0.0496, 0.8567], ["O", 0.8163, 0.9522, 0.9038], ["O", 0.4457, 0.2063, 0.8637], ["Si", 0.5134, 0.9925, 0.9296], ["Si", 0.6635, 0.6679, 0.9542], ["O", 0.3125, 0.6728, 0.6321], ["O", 0.3136, 0.6458, 0.9625], ["O", 0.262, 0.9762, 0.8197], ["O", 0.0984, 0.7454, 0.8844], ["O", 0.1679, 0.3357, 0.6317], ["O", 0.1613, 0.8106, 0.6318], ["O", 0.012, 0.2895, 0.791], ["O", 0.5645, 0.1228, 0.8214], ["O", 0.5155, 0.9989, 0.9645], ["O", 0.362, 0.5357, 0.6881], ["Dy", 0.5022, 0.1494, 0.6597], ["O", 0.0152, 0.2062, 0.6798], ["Si", 0.5281, 0.8102, 0.7958], ["Dy", 0.9194, 0.3552, 0.6745], ["Dy", 0.3241, 0.3459, 0.6629], ["O", 0.1682, 0.3159, 0.9645], ["O", 0.3131, 0.3526, 0.7952], ["O", 0.614, 0.7753, 0.8706], ["O", 0.1753, 0.7865, 0.7389], ["Dy", 0.7855, 0.174, 0.8054], ["Dy", 0.3745, 0.6614, 0.8616], ["O", 0.9987, 0.0204, 0.6332], ["O", 0.1442, 0.4925, 0.8465], ["O", 0.3588, 0.4397, 0.8595]]}, "definitions": "The barrier for holes is the channel's valence edge less the insulator's, and that for electrons is the insulator's conduction edge less the channel's. By our own rule, the glass's valence edge passes over one filled level for every 20 anions, which in oxides usually puts it 0.2 to 0.7 eV under the highest, and with nitrogen can put it further. Its conduction edge passes over up to as many empty levels that are spread over fewer than ten atoms.", "run_times": ["r²SCAN and HSE06 on the channel's crystal in our DFT code (8 atoms): 8 s on 16 vCPUs (Intel Xeon).", "melt, quench and vibrations of the glass with PET-MAD, 6 runs (106 atoms): 1,782 to 1,989 s each on 4 vCPUs (AMD EPYC).", "r²SCAN relaxation of the glass in our DFT code, 6 runs (106 atoms): 130 to 614 s each on 16 vCPUs (AMD EPYC, Intel Xeon).", "levels of the glass in our DFT code, once with HSE06 and twice with dielectric-dependent PBE0, 6 runs (106 atoms): 234 to 644 s each on 16 vCPUs (AMD EPYC, Intel Xeon).", "melt and quench of the insulator on the channel with PET-MAD, 10 runs (278 atoms): 662 to 10,137 s each on 16 vCPUs (AMD EPYC, Intel Xeon).", "r²SCAN relaxation of the stack in our DFT code, 10 runs (374 atoms): 207 to 445 s each on 16 vCPUs (AMD EPYC, Intel Xeon)."]}